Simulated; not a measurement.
{"formula": "TaNbGaB", "space_group": "P-3m1", "property": "Bader charges", "method": {"name": "r²SCAN, with Bader's analysis of the density", "program": "our DFT code", "known_error": "In our tests on over 100 crystals, our DFT code's and VASP's mean charges of an element differed by 0.01 e in the median, and by about 0.3 e at most, in perchlorates, where our DFT code's match a calculation with all the electrons."}, "notes": ["Sites are numbered by element in the order of the structure's list, and are given only where an element's atoms differ by 0.05 e or more.", "A Bader charge is not an oxidation state: in a salt it's usually smaller, and in an alloy it also counts how the atoms share the space.", "Our own script averages the atoms' charges, and gives any maximum of the density on a bond between two like atoms of a non-metal or metalloid to those atoms.", "Electrons between the atoms, as in an electride, count as an atom's unless the density has a maximum there.", "The values leave out spin–orbit coupling."], "structure": {"cell": {"a": 3.195, "c": 13.562}, "sites": [["Ta", "2d", "1/3", "2/3", 0.0918], ["Nb", "2d", "1/3", "2/3", 0.4068], ["Ga", "2d", "1/3", "2/3", 0.7507], ["B", "1a", 0, 0, 0], ["B", "1b", 0, 0, 0.5]], "relaxed_in": "r²SCAN", "starting_structure": "a calculated one from the Open Quantum Materials Database"}, "values": {"mean_charges_e": {"Ta": 1.25, "Nb": 1.16, "Ga": -0.7, "B": -1.72}, "charges_of_unlike_sites_e": {"B1": -1.81, "B2": -1.63}, "mean_basin_volumes_Å3": {"Ta": 14.3, "Nb": 14.2, "Ga": 19.6, "B": 11.9}}, "ground_state": {"method": "r²SCAN", "program": "our DFT code", "energy_above_hull_meV_per_atom": 116, "magnetic_order": "none"}, "run_times": {"this_property": ["Our DFT code, r²SCAN single point with Bader charges (8 atoms, 972 k-points): 42 s on 4 vCPUs (Intel Xeon)."]}}